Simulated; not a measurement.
{"formula": "Na2Ag2CdCl6", "space_group": "C2/m", "property": "spin–orbit splittings at the band edges", "method": {"name": "r²SCAN with spin–orbit coupling", "program": "dft", "known_error": "In our tests on 11 semiconductors with no atom heavier than tellurium, r²SCAN's split-off energies were typically 5% under the measured ones (in Carrier and Wei, arXiv:cond-mat/0403409), while its gaps are usually too narrow, and its spin splittings have had only one test against measurement (Sakano et al., arXiv:1205.3005)."}, "notes": ["The bands, and so the gap, were made self-consistent with spin–orbit coupling, with no atom moved.", "The crystal has an inversion, which with time reversal keeps every level twofold, so no band's spins are split.", "Coordinates of k are in the reciprocal axes of the conventional cell.", "The remaining notes are on the crystal's structure and ground state.", "r²SCAN puts Cu's and Ag's filled d levels too high, so such a compound's gap is typically 1 to 2 eV too narrow, and can close."], "values": {"r²SCAN_gap_without_the_coupling_eV": 2.84, "r²SCAN_gap_with_the_coupling_eV": 2.81, "valence_top_at": "near k = (0.42, 0, 0.31)", "conduction_bottom_at": "Γ", "valence_spin_splitting_meV": 0, "valence_spin_splitting_coefficient_α_eV_Å": 0, "conduction_spin_splitting_meV": 0, "conduction_spin_splitting_coefficient_α_eV_Å": 0}, "structure": {"cell": {"a": 6.878, "b": 11.796, "c": 6.681, "beta": 109.06}, "sites": [["Na", "4g", 0, 0.3362, 0], ["Ag", "4h", 0, 0.173, 0.5], ["Cd", "2a", 0, 0, 0], ["Cl", "4i", 0.2329, 0, 0.7645], ["Cl", "8j", 0.2316, 0.1641, 0.244]], "relaxed_in": "r²SCAN", "starting_structure": "a calculated one from the Alexandria database"}, "ground_state": {"method": "r²SCAN", "program": "dft", "energy_above_hull_meV_per_atom": 13, "magnetic_order": "none"}, "notes_on_the_results": {"notes": ["Without the coupling, neither edge is a threefold level that lies clear of the other bands, so no split-off energy is given."]}, "run_times": {"this_property": ["r²SCAN+SOC single point with band energies (11 atoms, 36 k-points, with a search for the band edges over many further k-points): 23 s on 16 vCPUs (Intel Xeon)."]}}